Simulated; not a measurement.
{"formula": "MnGe6Se8", "space_group": "R-3", "property": "magnetic ground state among collinear orders", "method": {"name": "r²SCAN+rVV10", "program": "dft", "known_error": "On insulators without a U in our tests, it told rightly whether a magnet has a net moment or is an antiferromagnet in 124 of 135, missed measured ordered moments by 0.4 μB on average, and gave an order to 9 of 22 that really have none. Its competing phases and elements may have used any of our builds. Put on one zero, their energies agreed within 0.13 meV per atom in nine of ten, but about one magnetic run in fifty ended in another state."}, "notes": ["The moments are spins alone, and a site's is that within a sphere whose radius is about 0.4 of its atom's shortest bond.", "A label such as Se2 counts that element's sites, in the structure's order."], "caution": "Some of these results are doubtful; see the notes after them.", "structure": {"cell": {"a": 9.077, "c": 15.545}, "sites": [["Mn", "3a", 0, 0, 0], ["Ge", "18f", 0.0018, 0.2446, 0.366], ["Se", "6c", 0, 0, 0.2862], ["Se", "18f", 0.03, 0.7823, 0.0904]], "relaxed_in": "r²SCAN+rVV10", "starting_structure": "a calculated one from the Alexandria database"}, "values": {"magnetic_order": "ferromagnetic", "kind_of_order_is_decided_in_this_method": true, "net_moment_μB_per_formula_unit": 3.0, "magnetisation_T": 0.095, "site_moments_μB": {"Mn": 3.46, "Se2": -0.08}, "list_of_orders": [{"order": "parallel spins", "energy_meV_per_magnetic_atom": 0}, {"order": "spins opposed in 1/6 of the Mn–Mn pairs at 7.37 Å", "energy_meV_per_magnetic_atom": 7.9}, {"order": "spins opposed in all of the Mn–Mn pairs at 7.37 Å", "energy_meV_per_magnetic_atom": 14.1}, {"order": "spins opposed in 2/3 of the Mn–Mn pairs at 7.37 Å", "energy_meV_per_magnetic_atom": 17.5}]}, "ground_state": {"method": "r²SCAN+rVV10", "program": "dft", "energy_above_hull_meV_per_atom": 110}, "notes_on_the_results": {"notes": ["By their coarse meshes of k-points, the list's energies can be several meV off.", "This is the lowest state found from five collinear starts. The list's distances and energies, per Mn, are from rougher runs with fewer k-points, on the structure relaxed from parallel spins. With the two compared states relaxed and with the full k-points, the best other state of short period (spins opposed in all of the pairs at 7.37 Å) lies 14.0 meV per Mn higher. An order that turns over less often, as with two layers up and two down, or unevenly, as with one spin in four, lies closer to parallel spins, at +7.5 meV per Mn with the full k-points, but isn't counted as the best other state. The list leaves out further states, from +17.5 up.", "Calculated moments can open a gap as narrow as this crystal's in one that is really a metal, as r²SCAN's do in TaSe₂, though a real gap may also be wider."]}}